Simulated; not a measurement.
{"formula": "FeO2H", "space_group": "Cmcm", "property": "magnetic ground state among collinear orders", "method": {"name": "r²SCAN+U (U = 2.5 eV on Fe)", "program": "dft", "known_error": "On oxides and halides with a U in our tests, it told rightly whether a magnet has a net moment or is an antiferromagnet in 158 of 184, missed measured ordered moments by 0.3 μB on average, and gave an order to 10 of 11 that really have none. Its competing phases and elements may have used any of our builds. Put on one zero, their energies agreed within 0.13 meV per atom in nine of ten, but about one magnetic run in fifty ended in another state."}, "notes": ["The moments are spins alone, and a site's is that within a sphere whose radius is about 0.4 of its atom's shortest bond.", "A label such as O1 counts that element's sites, in the structure's order.", "A real form can lie above another if it is made at high pressure or temperature. DFT can also misrank two forms, as r²SCAN puts rutile above anatase, and hcp Co above bcc.", "In our tests on oxides, the gap in r²SCAN with a U missed measured ones by 0.5 eV on average, and was about as often too wide as too narrow."], "caution": "Some of these results are doubtful; see the notes after them.", "structure": {"cell": {"a": 3.066, "b": 11.876, "c": 3.866}, "sites": [["Fe", "4c", 0, 0.3275, 0.25], ["O", "4c", 0, 0.7073, 0.25], ["O", "4c", 0, 0.9389, 0.25], ["H", "4a", 0, 0, 0]], "relaxed_in": "r²SCAN+U (U = 2.5 eV on Fe)", "starting_structure": "a calculated one from the Materials Project"}, "values": {"magnetic_order": "antiferromagnetic", "kind_of_order_is_decided_in_this_method": true, "net_moment_μB_per_formula_unit": 0.0, "site_moments_μB": {"Fe": [3.96, -3.96], "O1": [0.17, -0.17], "O2": [0.11, -0.11]}, "list_of_orders": [{"order": "the ground state's order (spins opposed in none of the Fe–Fe pairs at 3.06 Å, half at 3.08 Å, all at 3.92 Å and none at 6.09 Å)", "energy_meV_per_magnetic_atom": -105}, {"order": "spins opposed in none of the Fe–Fe pairs at 3.06 Å, half at 3.08 Å, all at 3.92 Å and all at 6.09 Å", "energy_meV_per_magnetic_atom": -105}, {"order": "spins opposed in all of the Fe–Fe pairs at 3.06 Å, half at 3.08 Å, all at 3.92 Å and half at 6.09 Å", "energy_meV_per_magnetic_atom": -98}, {"order": "spins opposed in none of the Fe–Fe pairs at 3.06 Å, all at 3.08 Å, none at 3.92 Å and none at 6.09 Å", "energy_meV_per_magnetic_atom": -8.5}, {"order": "parallel spins", "energy_meV_per_magnetic_atom": 0}]}, "ground_state": {"method": "r²SCAN+U", "program": "dft", "energy_above_hull_meV_per_atom": 60}, "notes_on_the_results": {"notes": ["By their coarse meshes of k-points, the list's energies can be several meV off.", "The crystal lies 60 meV per atom above another structure of this formula, a measured one (COD 2211652) in space group Pnma.", "Spins are opposed in 1/3 of the Fe–Fe pairs at 3.07 Å and in all at 3.87 Å. The spins form (001) layers 1.9 Å apart, two up and two down. The pairs that O bridges at over 140° are Fe–O–Fe at 3.87 Å (156°), all opposed.", "This is the lowest state found from ten collinear starts. The list's distances and energies, per Fe, are from rougher runs with fewer k-points, on the structure relaxed from parallel spins. With the two compared states relaxed and with the full k-points, this state lies 110 meV per Fe below parallel spins. The list leaves out further states, from −6.6 up."]}}